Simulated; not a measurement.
{"property": "capture of carriers at a defect's level", "host": "wurtzite ZnO", "formula": "ZnO", "space_group": "P6_3mc", "defect": "Ag on a site of Zn next to N on a site of O", "symbol": "Ag_Zn–N_O", "level": "(+1/0)", "method": "Every value is calculated by DFT, and not measured, in our plane-wave PAW DFT code. Each is under its method's name: the screened hybrid HSE06; DD-r²SCAN, which is r²SCAN with a share of 1/ε∞ = 0.229 of unscreened exact exchange; the middle-range hybrid HISS; or plain r²SCAN, whose gap is too narrow. The cell has 140 sites, on r²SCAN's lattice, with one mean-value k-point and smooth cutoffs centred on 510 eV (HSE06 and HISS) and 540 eV (DD-r²SCAN and r²SCAN). Each charge's start came from a search of many sites, shapes and spins in r²SCAN and HSE06, on an earlier build. HSE06 relaxed those starts. To find two states that a downhill path joins, one charge's structure is then given the other charge and relaxed. Each method relaxed both states at those spins, and followed each along the line through the minima, with closed shells kept unpolarised. Lower electronic states were searched for at both minima's structures, and not at the other points. The points take a looser SCF tolerance than the default, which moved a test's energy by under 0.2 meV. Where the carrier leaves its orbital on the defect, the difference of the two curves is extended as a straight line. Levels have Kumagai and Oba's correction (Phys. Rev. B 89, 195205), and count from that method's own band edges. The ions beyond the cell are added, as a second vibration that a point charge displaces, to the relaxation energies, Huang–Rhys factors, light, barriers and cross-sections. Cross-sections follow Alkauskas, Yan and Van de Walle (Phys. Rev. B 90, 075202), on each method's anharmonic curves. All take HSE06's electron–phonon coupling with the bands within 26 meV of the edge, uncorrected for the cell's charge, and a point charge's Sommerfeld factor at HSE06's harmonic mean mass. That analysis is by our own code. There is no spin–orbit coupling, dispersion term, vibrational entropy or narrowing of the gap by vibrations.", "lab_check": {"result": "This kind missed most of the marks that were set before it was compared with measurements. Only its levels passed. The figures are HSE06's, mostly for Si, Ge and GaN, and no gate oxide or silicon nitride was checked.", "levels": "Passed in HSE06 and DD-r²SCAN, and missed in the other two. 55 of 57 were found, and missed by 0.13 eV on average (10% of the gap), and by up to 0.67. DD-r²SCAN's missed by 0.13, HISS's by 0.18 and r²SCAN's by 0.28. Differences within a host missed by 0.14 eV, which is 90% of their mean size, though those over 0.2 eV had the right sign in 93% of pairs. The only three in oxides (Ga₂O₃ and ZnO) were all about 0.4 eV too shallow (34 to 71% of their depth). HSE06's gaps of GaN and AlN are 8% too narrow, and the other hybrids' 5 to 16% too wide. Oxides' gaps may be further off.", "relaxation_energies": "Missed. 20 were too large by 0.17 eV on average (53% of the measured mean), as an offset and not a factor, and the other hybrids' were larger still. In GaN about 0.07 eV of that comes from how the measured ones are defined. Changes within a host were good to 28%, and those over 0.1 eV had the right sign in 96% of pairs. Ten phonon energies were 37% too low, largely as they leave out the ions beyond the cell.", "light": "Missed. All 16 energies were too low, by 0.45 eV on average (17%; DD-r²SCAN's missed by 12% and HISS's by 11%) and by up to 1.3 in ZnO, though changes over 0.2 eV within a host all had the right sign. Ten widths in GaN were within 11% on average, but their order was unreliable.", "cross_sections": "Missed badly. 30 of 44 got a value. The 16 that release under three times their relaxation energy were off by a median factor of 10, and by up to 10⁵. The other 14 were off by a median factor of about 6,000, and by up to 10¹⁰ or more, nearly all too low, as were all 7 at attractive centres.", "barriers": "Missed. The cross-sections' own had a value for only 11, which missed by 0.02 eV on average, or as much as their size. Of the 16 classical barriers on the curves, 8 were under 0.1 eV, and the rest were 0.12 to 2.3 eV. So a high barrier or a small cross-section here doesn't show that the real capture is slow."}, "known_error": "A random sample, of 69 levels of 25 defects, was repeated in HSE06 in a cell about twice as large, at one k-point. In gaps over 2 eV the levels moved by 0.3% of the gap on average, the relaxation energies by 1.5% of their mean and the barriers by 5% of theirs. In narrower gaps those were 1.3%, 7% and 27%, the last mostly in a few cases. Cross-sections typically moved under twofold, but at worst by over 10⁵ (in Ge). By the later, fuller set of those repeats, about one in nine distances between the minima, and one in seven Huang–Rhys factors, moved by 10% or more. Searching 26 crossings in all coordinates changed their barriers by about 20% of their mean, and lowered 5 by over 0.1 eV. In a small cell, VASP's HSE06 repeated 172 sums of the two relaxation energies to 0.3% of their mean in the wider gaps, and to 0.5% in the narrower. In one more it ended in another electronic state, and was 55% higher. A barrier that rests on an extended curve is rough. Searching 61 defects again, with three times the random moves, found a lower state at 7 of their 183 stable charges (4%).", "definitions": "Q is the mass-weighted distance along the straight line from the higher charge's minimum (x = 0) to the lower's (x = 1). A charge's relaxation energy is its energy at the other's structure above its own minimum. Its phonon energy is from the cell's curvature along Q about that minimum, and its Huang–Rhys factor counts the phonons in its relaxation. A barrier on the curves is the least classical energy at which the two states meet, with the carrier at its band's edge. Tunnelling or a crossing off the line can make a real activation energy far lower, and a repulsive centre's field adds to it. Marcus's is (released − λ)²/4λ, for the mean relaxation energy λ, where the two are within twofold. A capture is inverted if it releases more than the final charge's relaxation energy. Light's energies are vertical ones, between the level and that band's edge. They're given where they lie in the gap and both charges keep the carrier on the defect, and don't show that it glows. A width is at half height, for a Gaussian. It takes one vibration along the line for all those in the cell, and so is narrower than they would give wherever soft and stiff ones both take part. A cross-section is for direct capture by many phonons alone, into one final structure, and is the coefficient over √(3kT/m), with the density-of-states mass. It leaves out capture through excited or hydrogen-like states, other vibrations, Auger capture and light, so a real one can be far larger. The carrier is taken to be in its band, though many oxides trap holes by themselves. A host's atom between the sites, with an empty site beside it, has sometimes just swung aside by about 1 Å, with its bonds whole. A small v is a vacancy.", "notes_with_values_in_HSE06_unless_they_name_another_method": ["Some of these results are doubtful; see the notes after them."], "band_gap_eV": {"HSE06": 2.54, "DD-r²SCAN": 3.35, "HISS": 3.46, "r²SCAN": 1.26}, "level_above_valence_band_eV": {"HSE06": 0.26, "DD-r²SCAN": 0.6, "HISS": 0.59, "r²SCAN": -0.09}, "distance_between_the_minima_u½Å": {"HSE06": 1.83, "DD-r²SCAN": 1.89, "HISS": 4.51, "r²SCAN": 1.59}, "longest_move_of_an_atom_Å": {"HSE06": 0.15, "DD-r²SCAN": 0.11, "HISS": 0.33, "r²SCAN": 0.11}, "part_of_each_relaxation_energy_from_ions_beyond_the_cell_eV": 0.21, "states": [{"charge": 1, "net_spin_μB": 1, "structure_in_HSE06": "One Ag lies on a 4-fold site of Zn, with 1 N at 1.93 Å and 3 O at 2.13 to 2.15 Å. One N lies on a 4-fold site of O, with 1 Ag at 1.93 Å and 3 Zn at 2.02 to 2.08 Å. Those two atoms are 1.93 Å apart.", "relaxation_is_a_rough_one_from_an_extended_curve_in": "r²SCAN", "relaxation_energy_eV": {"HSE06": 0.47, "DD-r²SCAN": 0.51, "HISS": 0.65, "r²SCAN": 0.29}, "phonon_energy_meV": {"HSE06": 26, "DD-r²SCAN": 27, "HISS": 18, "r²SCAN": 17}, "Huang_Rhys_factor": {"HSE06": 13.0, "DD-r²SCAN": 14.0, "HISS": 28.0, "r²SCAN": 7.6}}, {"charge": 0, "net_spin_μB": 2, "structure_in_HSE06": "One Ag lies on a 4-fold site of Zn, with 1 N at 2.02 Å and 3 O at 2.15 to 2.25 Å. One N lies on a 4-fold site of O, with 3 Zn at 1.97 to 2.08 Å and 1 Ag at 2.02 Å. Those two atoms are 2.02 Å apart.", "relaxation_energy_eV": {"HSE06": 0.54, "DD-r²SCAN": 0.61, "HISS": 1.06, "r²SCAN": 0.33}, "phonon_energy_meV": {"HSE06": 29, "DD-r²SCAN": 31, "HISS": 25, "r²SCAN": 20}, "Huang_Rhys_factor": {"HSE06": 14.0, "DD-r²SCAN": 16.0, "HISS": 37.0, "r²SCAN": 8.9}}], "electron_capture": {"reaction": "Ag_Zn–N_O(+1) + e⁻ → Ag_Zn–N_O(0)", "centre": "attractive", "energy_released_eV": {"HSE06": 2.28, "DD-r²SCAN": 2.75, "HISS": 2.87, "r²SCAN": 1.35}, "Marcus's_barrier_eV": {"HSE06": 1.59, "DD-r²SCAN": 2.14, "HISS": 1.19, "r²SCAN": 0.89}, "emitted_light_eV": {"HSE06": 1.75, "DD-r²SCAN": 2.14, "HISS": 1.81, "r²SCAN": 1.02}, "its_width_at_0_K_eV": {"HSE06": 0.36, "DD-r²SCAN": 0.4, "HISS": 0.38, "r²SCAN": 0.31}, "absorbed_light_that_frees_the_carrier_eV": {"DD-r²SCAN": 3.26}, "doubts_on_the_cross_section": "In HSE06 the capture releases over three times its relaxation energy, where one vibration gives far too little, and other routes usually take over. An attractive centre often captures much faster through its hydrogen-like states.", "direct_multiphonon_cross_section_at_300_K_cm²": {"HSE06": "under 1e-24", "DD-r²SCAN": "under 1e-24", "r²SCAN": 4.7e-23}, "in_HSE06": {"coupling_eV_per_u½Å": 0.0033, "coupling_taken_at": "Ag_Zn–N_O(+1)", "Sommerfeld_factor_at_300_K": 8.9}}, "hole_capture": {"reaction": "Ag_Zn–N_O(0) + h⁺ → Ag_Zn–N_O(+1)", "centre": "neutral", "energy_released_eV": {"HSE06": 0.26, "DD-r²SCAN": 0.6, "HISS": 0.59, "r²SCAN": -0.09}, "barrier_rests_on_an_extended_curve_in": "DD-r²SCAN", "barrier_on_the_curves_eV": {"HSE06": 0.03, "DD-r²SCAN": 0.01, "HISS": 0.0}, "Marcus's_barrier_eV": {"HSE06": 0.03, "DD-r²SCAN": 0.0, "HISS": 0.02, "r²SCAN": 0.13}, "emitted_light_eV": {"DD-r²SCAN": 0.09}, "absorbed_light_that_frees_the_carrier_eV": {"HSE06": 0.8, "DD-r²SCAN": 1.21, "HISS": 1.65, "r²SCAN": 0.24}, "direct_multiphonon_cross_section_at_300_K_cm²": {"HSE06": 4.8e-15, "DD-r²SCAN": 1.3e-14, "r²SCAN": 3.3e-17}, "its_range_among_the_hybrids_in_decades": 0.4, "in_HSE06": {"coupling_eV_per_u½Å": 0.031, "coupling_taken_at": "Ag_Zn–N_O(+1)", "Sommerfeld_factor_at_300_K": 1.0, "coefficient_at_300_K_cm³_per_s": 4.3e-08, "cross_section_cm²": {"150 K": 6.7e-15, "450 K": 4e-15}, "its_activation_energy_near_300_K_eV": -0.01}}, "agreement_between_methods": {"the_level_lies": {"in the gap's lower half": "HSE06, DD-r²SCAN and HISS", "outside the gap": "r²SCAN"}, "the_lower_barrier_on_the_curves_is": {"the hole's": "HSE06, DD-r²SCAN, HISS and r²SCAN"}, "the_electron's_capture_is": {"inverted": "HSE06, DD-r²SCAN, HISS and r²SCAN"}, "the_hole's_capture_is": {"not inverted": "HSE06, HISS and r²SCAN", "inverted": "DD-r²SCAN"}, "range_of_λ_among_the_hybrids_as_percent_of_its_mean": 56}, "atoms_in_HSE06": {"orbital_that_takes_the_carrier": "By Löwdin's projections at x = 0.5 and one k-point, which can make like atoms differ, it has 33% on N1 (mostly p), 23% on O3 (mostly p) and 23% on Ag1 (mostly d), and 2% on the half of the atoms that is furthest from the defect.", "bonds_and_near_distances_that_change_most_Å_from_+1_to_0": ["N1–O1 3.37 → 3.57", "N1–O3 3.27 → 3.46", "O2–Ag1 2.135 → 2.253", "Zn2–N1 2.074 → 1.971", "Ag1–N1 1.933 → 2.020", "O3–Ag1 2.148 → 2.229", "Zn4–O3 2.009 → 1.948", "O2–Zn5 1.989 → 1.945"], "columns": "atom | place at x = 0, in Å from the defect's middle | move to x = 1, in Å | moments at x = 0 and 1, in μB | Bader charges likewise", "nearest_atoms": ["Ag1 | -0.04 -0.03 -0.97 | 0.04 -0.08 0.05 | 0.16 0.46 | 0.99 0.83", "N1 | 0.04 0.03 0.97 | -0.06 0.04 0.13 | 0.49 0.92 | -0.90 -1.00", "O1 | -0.02 -2.02 -1.71 | 0.01 -0.06 -0.04 | 0.16 0.11 | -1.19 -1.24", "O2 | -1.76 0.99 -1.71 | -0.02 0.02 0.00 | 0.15 0.05 | -1.20 -1.27", "O3 | 1.72 1.00 -1.66 | 0.04 0.02 -0.06 | -0.22 0.06 | -1.16 -1.26", "Zn4 | 1.62 0.94 -3.66 | 0.00 0.00 0.01 | -0.01 0.00 | 1.31 1.31", "Zn5 | -1.65 0.94 -3.69 | 0.01 0.00 0.05 | 0.01 0.00 | 1.31 1.31"]}, "curves_in_HSE06": {"columns": "x | Q in u½Å | the cell's energy in eV above its own minimum, of Ag_Zn–N_O(+1) | of Ag_Zn–N_O(0). Brackets mark a point that the curve leaves out, as one charge's electrons are changing their state there or before it, and a dash one that wasn't obtained.", "points": ["-2.86 | -5.25 | 2.632 | (5.035)", "-2.16 | -3.96 | 1.422 | 3.264", "-1.45 | -2.66 | 0.614 | 1.899", "-0.72 | -1.32 | 0.146 | 0.918", "0.00 | 0.00 | 0.000 | 0.327", "0.25 | 0.46 | 0.017 | 0.188", "0.50 | 0.92 | 0.067 | 0.085", "0.75 | 1.37 | 0.149 | 0.021", "1.00 | 1.83 | 0.256 | 0.000", "1.64 | 3.01 | (0.550) | 0.138", "2.34 | 4.28 | – | 0.592", "3.07 | 5.63 | – | 1.390", "3.87 | 7.08 | – | 2.592"]}, "host_crystal": {"primitive_cell_Å": ["3.2354 0.0000 0.0000", "-1.6177 2.8020 0.0000", "0.0000 0.0000 5.2115"], "supercell_matrix": [[2, 4, -1], [1, -3, -1], [-4, -3, -1]], "nearest_image_Å": 12.4, "means_over_directions_in_r²SCAN": {"optical_permittivity": 4.36, "static_permittivity": 9.08, "mean_longitudinal_optical_phonon_meV": 70}, "masses_of_one_band_and_valley_in_HSE06": {"electron": {"density_of_states": 0.25, "harmonic_mean": 0.25}, "hole": {"density_of_states": 1.7, "harmonic_mean": 0.7}}}, "notes_on_the_results": {"notes_with_values_in_HSE06_unless_they_name_another_method": ["This Ag_Zn–N_O(+1) lies 0.36 eV above the lowest that was found at that charge, and so is metastable. The level between the two charges' lowest states is at 0.62 eV from the valence band's edge.", "Ag_Zn–N_O(+1) is never the lowest charge (a negative U), by at least 0.34 eV: +2 and 0 are equal at 0.96 eV from the valence band's edge.", "In HISS an atom ended over 0.25 Å from its start, so the values are for another structure than HSE06's.", "In r²SCAN the level lies outside the gap, so one of the two charges would give up its carrier to a band."]}, "run_times": ["HSE06 relaxation and search for lower electronic states in our DFT code, 4 runs (140 atoms): 24 to 70 s each on one H100.", "HSE06 in our DFT code: both charges' relaxations, the points of both curves, and the searches for lower electronic states (140 atoms): 316 s on one H100.", "HSE06 relaxation of the perfect supercell, and band edges in the primitive cell, in our DFT code (140 atoms): 13 s on one H200.", "HSE06 electron–phonon couplings with the band edges in our DFT code (140 atoms): 162 s on one H100.", "DD-r²SCAN in our DFT code: both charges' relaxations, the points of both curves, and the searches for lower electronic states (140 atoms): 443 s on one H100.", "DD-r²SCAN relaxation of the perfect supercell, and band edges in the primitive cell, in our DFT code (140 atoms): 17 s on one H200.", "HISS in our DFT code: both charges' relaxations, the points of both curves, and the searches for lower electronic states (140 atoms): 367 s on one H100.", "HISS relaxation of the perfect supercell, and band edges in the primitive cell, in our DFT code (140 atoms): 26 s on one H200.", "r²SCAN in our DFT code: both charges' relaxations, the points of both curves, and the searches for lower electronic states (140 atoms): 1,188 s on 32 vCPUs (Intel Xeon 6975P-C).", "r²SCAN relaxation of the perfect supercell, and band edges in the primitive cell, in our DFT code (140 atoms): 12 s on 32 vCPUs (AMD EPYC)."]}